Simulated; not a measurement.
{"formula": "Nb2CoRh5", "space_group": "Amm2", "property": "magnetic ground state among collinear orders", "method": {"name": "r²SCAN", "program": "dft", "known_error": "On metals of V to Ni other than oxides and halides in our tests, it told rightly whether a magnet has a net moment or is an antiferromagnet in 82 of 96, made strong magnets' net moments 14% too large on average, and gave moments to 13 of 22 that have no magnetic order. Its competing phases and elements may have used any of our builds. Put on one zero, their energies agreed within 0.13 meV per atom in nine of ten, but about one magnetic run in fifty ended in another state."}, "notes": ["The moments are spins alone, and a site's is that within a sphere whose radius is about 0.4 of its atom's shortest bond.", "A label such as Nb1 counts that element's sites, in the structure's order.", "r²SCAN puts the magnetic metals Cr, Fe and Co too low in energy beside many of their compounds, so one that has been made can seem unstable, most of all where that element is among its competing phases.", "Plain r²SCAN's moments in the antiferromagnetic metals that we tested were about right where the measured ones are large, but 1 to 2 μB too high where those are about 2 μB or less. Plain r²SCAN also gives moments, small or large, to many metals that have no magnetic order."], "caution": "Some of these results are doubtful; see the notes after them.", "structure": {"cell": {"a": 4.383, "b": 5.485, "c": 9.442}, "sites": [["Nb", "2a", 0, 0, 0], ["Nb", "2b", 0.5, 0, 0.3327], ["Co", "2a", 0, 0, 0.5007], ["Rh", "2b", 0.5, 0, 0.8279], ["Rh", "4d", 0, 0.245, 0.7492], ["Rh", "4e", 0.5, 0.2431, 0.5793]], "relaxed_in": "r²SCAN", "starting_structure": "a calculated one from the Open Quantum Materials Database"}, "values": {"magnetic_order": "antiferromagnetic", "kind_of_order_is_decided_in_this_method": true, "net_moment_μB_per_formula_unit": 0.0, "site_moments_μB": {"Nb1": [0.04, -0.04], "Nb2": [0.04, -0.04], "Co": [1.75, -1.75], "Rh1": [0.08, -0.08], "Rh2": [0.09, -0.09], "Rh3": [0.09, -0.09]}, "list_of_orders": [{"order": "the ground state's order (spins opposed in none of the Co–Co pairs at 4.38 Å, all at 5.46 Å and none at 5.48 Å)", "energy_meV_per_magnetic_atom": -47}, {"order": "spins opposed in none of the Co–Co pairs at 4.38 Å, half at 5.46 Å and all at 5.48 Å", "energy_meV_per_magnetic_atom": -9.8}, {"order": "parallel spins", "energy_meV_per_magnetic_atom": 0}, {"order": "spins opposed in all of the Co–Co pairs at 4.38 Å, all at 5.46 Å and none at 5.48 Å", "energy_meV_per_magnetic_atom": 18.3}]}, "ground_state": {"method": "r²SCAN", "program": "dft", "energy_above_hull_meV_per_atom": 11}, "notes_on_the_results": {"notes": ["By their coarse meshes of k-points, the list's energies can be several meV off.", "Spins are parallel out to 4.38 Å, and opposed in all of the Co–Co pairs at 5.46 Å and in none at 5.48 Å. The spins form alternating (001) layers, 4.7 Å apart.", "This is the lowest state found from seven collinear starts. The list's distances and energies, per Co, are from rougher runs with fewer k-points, on the structure relaxed from parallel spins. With the two compared states relaxed and with the full k-points, this state lies 51 meV per Co below parallel spins. The list leaves out further states, from +33 up."]}}